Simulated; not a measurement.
{"formula": "Y2BiSb", "space_group": "I4_1/amd", "property": "optical response and colour of a metal", "method": {"name": "r²SCAN+rVV10", "program": "dft", "known_error": "In our tests on 21 metals, its reflectance near 633 nm missed the measured one by 4 percentage points in the median, but by 19 to 28 in copper, TiN and AuAl₂, and in an earlier test by 38 in VN."}, "notes": ["The spectrum is that of independent particles, without local fields or spin–orbit coupling. The free electrons' damping isn't calculated, but taken as 0.1 eV. The transitions between bands are smeared by 0.1 eV, and their lifetimes, which would smooth peaks and dips, are left out.", "A reflectance is a flat surface's at normal incidence, and the colour is that of its mirror reflection in daylight. They and ε are means over polarisations. The film is free-standing and has that mean ε, and the sunlight is AM1.5G. The sphere is far smaller than the wavelength, and a value for a range is a mean over photon energy.", "The lowest plasmon is taken as the first energy at which ε₁ rises through zero with an ε₂ under 2, or under 5 if that zero is sharp. The strongest peak of energy loss can lie far higher. Over 8 eV ε₁ often grazes zero, so the plasmon can be many eV wide, and another zero could have counted. Its energy hasn't been tested against measurement."], "structure": {"origin_choice": 2, "cell": {"a": 6.239, "c": 12.475}, "sites": [["Y", "8e", 0, 0.25, 0.1275], ["Bi", "4a", 0, 0.75, 0.125], ["Sb", "4b", 0, 0.25, 0.375]], "relaxed_in": "r²SCAN+rVV10", "starting_structure": "a calculated one from the Alexandria database"}, "values": {"unscreened_plasma_energy_of_free_electrons_eV": 2.21, "polarisation_of_plasmon_and_onset": "none, as they are those of the mean ε", "lowest_plasmon_eV": 14.89, "interband_onset_eV": null, "reflectance_percent": {"450 nm": 40, "550 nm": 40, "633 nm": 40, "650 nm": 40}, "permittivity_at_633_nm": {"ε1": 8.9, "ε2": 12}, "interband_ε2": {"0.5 eV": 3.6, "0.75 eV": 0.74, "1 eV": 8.2, "1.25 eV": 15, "1.5 eV": 14, "2 eV": 12, "3 eV": 12, "5 eV": 8.9}, "colour_CIELAB": {"L*": 69, "a*": 0, "b*": 0, "C*": 0}, "sunlight_absorbed_by_an_opaque_piece_percent": 59, "daylight_through_a_10_nm_film_percent": 34, "width_of_hyperbolic_range_eV": 0.0, "absorption_of_a_small_sphere_in_water_um2_per_um3": {"400 to 700 nm": 12, "700 to 1350 nm": 4.2}, "mean_interband_ε2_from_800_to_2500_nm": 8.5}, "ground_state": {"method": "r²SCAN+rVV10", "program": "dft", "energy_above_hull_meV_per_atom": 2, "magnetic_order": "none"}, "notes_on_the_results": {"notes": ["The mean ε₁ first rises through zero at 0.55 eV, but with an ε₂ of 5.3 that is too damped to count as a plasmon. The lowest zero that is sharp, or has little loss, is the plasmon at 14.89 eV.", "Up to 8 eV, the mean ε₂ of the transitions between bands has local peaks of 15 at 1.3 eV and 8.8 at 6.8 eV. It is already over 1 at 0.3 eV, the lowest energy that is looked at, so no onset is given. A clear window, in which it stays under 1 just above the plasmon, is looked for only where the plasmon lies under 5 eV.", "Between 0.5 and 5 eV, a small sphere of it in water absorbs with its most prominent peak at 0.53 eV, where its cross-section for each volume is 8.5 μm² per μm³ and ε is −1.6 + 6.0i. By 5 eV that cross-section has risen further, to 60. The sphere's plasmon needs ε₁ near −3.5 and a small ε₂.", "The remaining notes are on the crystal's structure and ground state.", "Spin–orbit coupling takes the ground state's density of states at the Fermi level from 0.11 to 0.14 per eV per atom."]}, "run_times": {"this_property": ["r²SCAN+rVV10 single point with independent-particle optics (8 atoms, 245 k-points, 140 bands, k·p interpolation between the k-points): 92 s on 4 vCPUs (Intel Xeon)."]}}